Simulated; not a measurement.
{"formula": "CrSeBr", "space_group": "P3m1", "property": "electric field gradients and quadrupole couplings", "method": {"name": "r²SCAN+rVV10", "program": "dft", "known_error": "In our tests on 74 crystals, none a known magnet or with a U, 83 quadrupole couplings lay typically 10% from the measured ones, but small ones can be far off, and in four salts with nearly degenerate d orbitals Fe's Mössbauer splittings were mostly 1.6 to 3 times too large."}, "notes": ["The gradients are for atoms at rest. Vzz is the tensor's principal value of largest size. A coupling is the size of eQVzz/h, for the isotope's tabulated quadrupole moment Q (Stone, IAEA, INDC(NDS)-0833, 2021).", "The gradients are those of the magnetic state, whose order, uneven filling of the orbitals or slight distortion can give a site a gradient or an asymmetry that the structure's symmetry forbids. Where it makes a site's atoms differ, the largest is given. An NQR line leaves out the hyperfine field of that order, which would split it.", "The remaining notes are on the crystal's structure and ground state.", "Without a U, the gap in r²SCAN+rVV10 of a compound with moments on an open d shell can be several times too narrow.", "r²SCAN+rVV10 can choose the wrong magnetic order, or give one to a crystal that really has none."], "caution": "The crystal's structure or ground state is in some doubt; see the notes after the results.", "structure": {"cell": {"a": 3.606, "c": 6.159}, "sites": [["Cr", "1a", 0, 0, 0], ["Se", "1b", "1/3", "2/3", 0.2175], ["Br", "1c", "2/3", "1/3", 0.7431]], "relaxed_in": "r²SCAN+rVV10", "starting_structure": "a calculated one from the Alexandria database"}, "values": {"sites": {"Cr": {"Vzz_1e21_V_per_m2": -0.143, "asymmetry": 0.0, "isotope": "53Cr", "quadrupole_coupling_size_MHz": 0.519, "highest_NQR_line_MHz": 0.26}, "Se": {"Vzz_1e21_V_per_m2": -9.16, "asymmetry": 0.0}, "Br": {"Vzz_1e21_V_per_m2": 2.53, "asymmetry": 0.0, "Vzz_axis": "along c", "isotope": "79Br", "quadrupole_coupling_size_MHz": 18.9, "highest_NQR_line_MHz": 9.44}}}, "ground_state": {"method": "r²SCAN+rVV10", "program": "dft", "energy_above_hull_meV_per_atom": 0, "magnetic_order": "ferromagnetic"}, "notes_on_the_results": {"notes": ["By Löwdin's projections, Br's p orbital along the axis of Vzz holds 1.78 electrons, and the two across it 1.79 each on average. These counts move charge from anions to cations, so they compare only between sites with like neighbours, and to about 0.03 electron. In our tests an imbalance of under 0.2 electron followed the gradient poorly.", "The remaining notes are on the crystal's structure and ground state.", "The gap depends on the magnetic order: on the k-points of the final runs in r²SCAN+rVV10, an order with opposed spins at +0.9 meV per Cr has a gap about 0.3 eV wider than the given order's."]}, "run_times": {"this_property": ["r²SCAN+rVV10 single point with electric field gradients (3 atoms, 600 k-points, spin-polarised): 31 s on 4 vCPUs (Intel Xeon).", "r²SCAN+rVV10 single point (3 atoms, 600 k-points, spin-polarised): 17 s on 4 vCPUs (AMD EPYC).", "Together these used 3.2 vCPU-minutes."]}}